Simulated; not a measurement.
{"formula": "Ti2TaO6", "space_group": "C2/m", "property": "band gap and magnetic moments under pressure", "method": {"name": "r²SCAN+U (U = 1.4 eV on Ti), from cells of slightly less and more volume with the shape and atoms relaxed, at 0 K", "program": "dft", "known_error": "In our tests of r²SCAN on nine mostly stiff crystals without moments, the gap's dE/d ln V was on average 1.0 eV from the measured one and its dE/dP 7 meV per GPa, though a soft crystal's error per GPa can be many times that, and those tests say nothing of a magnet's slopes."}, "notes": ["The slopes leave out spin–orbit coupling, which can change them.", "The remaining notes are on the crystal's structure and ground state.", "r²SCAN+U can choose the wrong magnetic order, or give one to a crystal that really has none.", "A U can give moments to a compound with one d electron that really has none, as it does the metal SrVO₃, and VO₂, whose ions really pair."], "caution": "The crystal's structure or ground state is in some doubt; see the notes after the results.", "values": {"gap_slope_with_pressure_meV_per_GPa": -7.3, "gap_slope_with_log_volume_eV": 1.78, "least_direct_gap_slope_with_log_volume_eV": 1.64, "log_moment_slope_with_log_volume": 0.5, "hydrostatic_bulk_modulus_GPa": 246}, "structure": {"cell": {"a": 5.006, "b": 8.608, "c": 4.472, "beta": 91.35}, "sites": [["Ti", "4g", 0, 0.3413, 0], ["Ta", "2c", 0, 0, 0.5], ["O", "4i", 0.327, 0, 0.2528], ["O", "8j", 0.165, 0.1639, 0.7612]], "relaxed_in": "r²SCAN+U (U = 1.4 eV on Ti)", "starting_structure": "a calculated one, made by putting other elements into a structure from the Materials Project or the Crystallography Open Database and relaxing it with the learned potential PET-OMat"}, "ground_state": {"method": "r²SCAN+U", "program": "dft", "energy_above_hull_meV_per_atom": 48, "band_gap_eV": 0.79, "band_gap_with_spin_orbit_eV": 0.79, "magnetic_order": "antiferromagnetic"}, "notes_on_the_results": {"notes": ["With 2% less and more volume (steps of 0.02 in ln V), and the shape and atoms relaxed, in the same magnetic order, the pressure changes by +5.12 and −4.71 GPa, which is a bulk modulus of 246 GPa. Each 1% of volume changes a by 0.26%, b by 0.35% and c by 0.39%, and the angles too.", "The r²SCAN+U gap changes by −35 meV when squeezed and by +36 meV when stretched, so dE/d ln V is 1.78 eV and dE/dP is −7.3 meV per GPa.", "The least direct gap changes by −32 meV when squeezed and by +34 meV when stretched, so its dE/d ln V is 1.64 eV and its dE/dP is −6.7 meV per GPa.", "The integral of the spin density's size, which is 0.12 μB per atom, changes by −0.97% when squeezed and by +1.01% when stretched, so d ln m/d ln V is 0.50.", "The remaining notes are on the crystal's structure and ground state.", "The crystal's relaxation began in space group P-31m with 9 atoms in the primitive cell, and didn't keep that symmetry.", "Another structure of this formula, one built by analogy with a form of TaV₂O₆, in space group P4_2/mnm, lies 36 meV per atom below the crystal."]}, "run_times": {"this_property": ["r²SCAN+U relaxation in a fixed cell, 7 runs (18 atoms, 245 k-points, spin-polarised): from 30 s (2 steps) to 58 s (5 steps) on 16 vCPUs (AMD EPYC), summing to 5.0 min.", "r²SCAN+U single point with band energies, 3 runs (18 atoms, 245 k-points, bands at 53 k-points, spin-polarised): 21 to 26 s each on 16 vCPUs (AMD EPYC), summing to 71 s.", "Together these used 99 vCPU-minutes."]}}